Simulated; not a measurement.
{"formula": "Sc2Cr4Si3C3", "space_group": "C2/c", "property": "Bader charges", "method": {"name": "r²SCAN, with Bader's analysis of the density", "program": "our DFT code", "known_error": "In our tests on over 100 crystals, our DFT code's and VASP's mean charges of an element differed by 0.01 e in the median, and by about 0.3 e at most, in perchlorates, where our DFT code's match a calculation with all the electrons."}, "notes": ["A Bader charge is not an oxidation state: in a salt it's usually smaller, and in an alloy it also counts how the atoms share the space.", "Our own script averages the atoms' charges, and gives any maximum of the density on a bond between two like atoms of a non-metal or metalloid to those atoms.", "Electrons between the atoms, as in an electride, count as an atom's unless the density has a maximum there.", "The remaining notes are on the crystal's structure and ground state.", "r²SCAN can give a metal moments that are too large, or that the real one lacks, and can choose the wrong order."], "structure": {"cell": {"a": 8.883, "b": 5.14, "c": 12.821, "beta": 103.63}, "sites": [["Sc", "8f", 0.0412, 0.0805, 0.8851], ["Cr", "8f", 0.1101, 0.4075, 0.0808], ["Cr", "8f", 0.2272, 0.4209, 0.4193], ["Si", "4e", 0, 0.4292, 0.25], ["Si", "8f", 0.2425, 0.1567, 0.2502], ["C", "4c", 0.25, 0.25, 0], ["C", "8f", 0.0869, 0.2603, 0.5001]], "relaxed_in": "r²SCAN", "starting_structure": "a calculated one from the Open Quantum Materials Database"}, "values": {"mean_charges_e": {"Sc": 1.61, "Cr": 0.98, "Si": -0.77, "C": -1.62}, "mean_basin_volumes_Å3": {"Sc": 9.9, "Cr": 9.3, "Si": 17.7, "C": 10.8}}, "ground_state": {"method": "r²SCAN", "program": "our DFT code", "energy_above_hull_meV_per_atom": 0, "magnetic_order": "antiferromagnetic"}, "run_times": {"this_property": ["Our DFT code, r²SCAN single point with Bader charges (24 atoms, 300 k-points, spin-polarised): 3.1 min on 16 vCPUs (AMD EPYC)."]}}